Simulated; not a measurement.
{"formula": "KInSiS4", "space_group": "Cmcm", "property": "effective masses", "method": {"name": "r²SCAN+rVV10 without spin–orbit coupling or phonons, as the bare bands' conductivity masses, averaged over each edge's carriers at 300 K", "program": "The DFT code and BoltzTraP2 26.3.1", "known_error": "In our tests against HSE06 with spin–orbit coupling, r²SCAN's mean masses were 8% off for the electrons of 12 semiconductors and 13% off for the holes of nine, which were mostly too light."}, "notes": ["A carrier's mass is the harmonic mean over directions.", "The distance to the next band is the least at one k-point, among the states within 0.1 eV of the edge.", "Values are capped at 50 mₑ. A heavier mass is only rough, and the interpolation's noise can make it far too light.", "Coordinates of k are in the reciprocal axes of the conventional cell.", "The remaining notes are on the crystal's structure and ground state.", "The gap in r²SCAN+rVV10 is typically 20 to 30% too narrow, by our tests."], "structure": {"cell": {"a": 8.342, "b": 12.173, "c": 7.359}, "sites": [["K", "4a", 0, 0, 0], ["In", "4c", 0, 0.3738, 0.25], ["Si", "4c", 0, 0.6344, 0.25], ["S", "8f", 0, 0.2563, 0.5234], ["S", "8g", 0.2005, 0.5258, 0.25]], "relaxed_in": "r²SCAN+rVV10", "starting_structure": "a calculated one from the Alexandria database"}, "values": {"electron_mass_mₑ": 0.36, "electron_masses_by_direction_mₑ": {"along c": 0.18, "along b": 0.6, "along a": 0.92}, "electron_density_of_states_mass_mₑ": 0.44, "effective_density_of_conduction_states_at_300_K_per_cm3": 7.3e+18, "conduction_bottom_at": "Γ", "distance_to_the_next_conduction_band_eV": 0.54, "hole_mass_mₑ": 1.7, "hole_masses_by_direction_mₑ": {"along c": 0.6, "along a": 12, "along b": "over 50"}, "hole_density_of_states_mass_mₑ": 5.4, "effective_density_of_valence_states_at_300_K_per_cm3": 3.2e+20, "valence_top_at": "zone-boundary point k = (0.5, 0.5, 0)", "distance_to_the_next_valence_band_eV": 0.34}, "ground_state": {"method": "r²SCAN+rVV10", "program": "dft", "energy_above_hull_meV_per_atom": 64, "magnetic_order": "none"}, "notes_on_the_results": {"notes": ["Holes, whose edge lies at the zone-boundary point k = (0.5, 0.5, 0): 0.60 mₑ along c, 11.8 along a and 160 along b, with a harmonic mean of 1.71. Their density-of-states mass, with all bands and valleys, is 5.40 mₑ. At the edge's own wavevector, the next band lies 0.52 eV lower. Among the states within 0.1 eV of the edge, that vertical distance falls to about 0.34 eV."]}, "run_times": {"this_property": ["r²SCAN+rVV10 single point with band energies, 6 runs (14 atoms, 3×3×3 k-mesh): from 4 s (bands at 32 k-points) to 16 s (bands at 251 k-points) on 16 vCPUs, summing to 62 s.", "BoltzTraP2, band interpolation and Boltzmann transport (14 atoms, 4 bands, 489 irreducible k-points): 12 s on 4 vCPUs (AMD EPYC).", "Together these used 17 vCPU-minutes."]}}